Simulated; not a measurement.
{"formula": "LaNiRhGaP", "space_group": "P4/nmm", "property": "optical response and colour of a metal", "method": {"name": "r²SCAN", "program": "dft", "known_error": "In our tests on 21 metals, its reflectance near 633 nm missed the measured one by 4 percentage points in the median, but by 19 to 28 in copper, TiN and AuAl₂, and in an earlier test by 38 in VN."}, "notes": ["The spectrum is that of independent particles, without local fields or spin–orbit coupling. The free electrons' damping isn't calculated, but taken as 0.1 eV. The transitions between bands are smeared by 0.1 eV, and their lifetimes, which would smooth peaks and dips, are left out.", "A reflectance is a flat surface's at normal incidence, and the colour is that of its mirror reflection in daylight. They and ε are means over polarisations. The film is free-standing and has that mean ε, and the sunlight is AM1.5G. The sphere is far smaller than the wavelength, and a value for a range is a mean over photon energy. The dip is the lowest clear local minimum from 390 to 750 nm, and its place is only rough.", "r²SCAN misplaces the f levels of La, so the transitions from or to them are unreliable.", "The lowest plasmon is taken as the first energy at which ε₁ rises through zero with an ε₂ under 2, or under 5 if that zero is sharp. The strongest peak of energy loss can lie far higher. Over 8 eV ε₁ often grazes zero, so the plasmon can be many eV wide, and another zero could have counted. Its energy hasn't been tested against measurement."], "values": {"unscreened_plasma_energy_of_free_electrons_eV": 3.76, "least_unscreened_plasma_energy_over_polarisations_eV": 3.21, "polarisation_of_plasmon_and_onset": "across c", "lowest_plasmon_eV": 14.99, "interband_onset_eV": null, "reflectance_percent": {"450 nm": 41, "550 nm": 45, "633 nm": 51, "650 nm": 52}, "permittivity_at_633_nm": {"ε1": -1.2, "ε2": 15}, "dip_in_reflectance": {"wavelength_nm": 440, "reflectance_percent": 40}, "interband_ε2": {"0.5 eV": 64, "0.75 eV": 31, "1 eV": 25, "1.25 eV": 26, "1.5 eV": 21, "2 eV": 15, "3 eV": 12, "5 eV": 9.8}, "plasmonic_quality_−ε1/ε2_at_633_nm": 0.08, "colour_CIELAB": {"L*": 74, "a*": 2, "b*": 5, "C*": 6}, "sunlight_absorbed_by_an_opaque_piece_percent": 45, "daylight_through_a_10_nm_film_percent": 32, "width_of_hyperbolic_range_eV": 0.0, "absorption_of_a_small_sphere_in_water_um2_per_um3": {"400 to 700 nm": 18, "700 to 1350 nm": 5.9}, "mean_interband_ε2_from_800_to_2500_nm": 29}, "structure": {"origin_choice": 2, "cell": {"a": 4.086, "c": 10.003}, "sites": [["La", "2c", 0.25, 0.25, 0.2519], ["Ni", "2c", 0.25, 0.25, 0.6417], ["Rh", "2a", 0.75, 0.25, 0], ["Ga", "2b", 0.75, 0.25, 0.5], ["P", "2c", 0.25, 0.25, 0.8632]], "relaxed_in": "r²SCAN", "starting_structure": "a calculated one from the Open Quantum Materials Database"}, "ground_state": {"method": "r²SCAN", "program": "dft", "energy_above_hull_meV_per_atom": 69, "magnetic_order": "none"}, "notes_on_the_results": {"notes": ["The free electrons' plasma energy is 3.76 eV (4.0 across c and 3.2 along c). The plasmon is given for light polarised across c, where the crystal conducts best. That polarisation's ε₁ first rises through zero at 0.91 eV, but with an ε₂ of 20 that is too damped to count as a plasmon. The lowest zero that is sharp, or has little loss, is the plasmon at 14.99 eV.", "Up to 8 eV, the mean ε₂ of the transitions between bands has a local peak of 10 at 4.9 eV. For light polarised across c, the ε₂ of the transitions between bands is already over 1 at 0.3 eV, the lowest energy that is looked at, so no onset is given. A clear window, in which it stays under 1 just above the plasmon, is looked for only where the plasmon lies under 5 eV.", "At 633 nm, depending on the polarisation, it reflects 52% across c and 48% along c, a contrast of 4 points.", "Between 0.5 and 5 eV, a small sphere of it in water absorbs with its most prominent peak at 3.68 eV, where its cross-section for each volume is 40 μm² per μm³ and ε is −0.30 + 8.1i for the polarisation that absorbs most. The sphere's plasmon needs ε₁ near −3.5 and a small ε₂.", "From 6.04 eV to 7.39 eV, ε₁ is negative for one polarisation and positive for another, and that is the widest of several such stretches. But to count as hyperbolic it has to be larger in size than ε₂ in both, and no such range is 0.05 eV wide. Within that stretch it comes nearest at 6.36 eV, where ε is 1.2 + 6.3i across c and −1.4 + 7.2i along c."]}, "run_times": {"this_property": ["r²SCAN single point with independent-particle optics (10 atoms, 384 k-points, 192-point k-mesh for the optics, 160 bands, k·p interpolation between the k-points): 1.8 min on 4 vCPUs (AMD EPYC)."]}}